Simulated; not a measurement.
{"formula": "La4ScMg5", "space_group": "P4/mmm", "property": "magnetic ground state among collinear orders", "method": {"name": "r²SCAN", "program": "dft", "known_error": "On metals with no moment on V to Ni or in an f shell in our tests, it told rightly whether a magnet has a net moment or is an antiferromagnet in 4 of 7, gave moments to 7 of 18 that have no magnetic order, and made weak magnets' moments several times too large. Its competing phases and elements may have used any of our builds. Put on one zero, their energies agreed within 0.13 meV per atom in nine of ten, but about one magnetic run in fifty ended in another state."}, "notes": ["The moments are spins alone, and a site's is that within a sphere whose radius is about 0.4 of its atom's shortest bond.", "A label such as La1 counts that element's sites, in the structure's order."], "caution": "Some of these results are doubtful; see the notes after them.", "structure": {"cell": {"a": 3.878, "c": 19.805}, "sites": [["La", "2g", 0, 0, 0.1884], ["La", "2g", 0, 0, 0.395], ["Sc", "1a", 0, 0, 0], ["Mg", "1d", 0.5, 0.5, 0.5], ["Mg", "2h", 0.5, 0.5, 0.0817], ["Mg", "2h", 0.5, 0.5, 0.292]], "relaxed_in": "r²SCAN", "starting_structure": "a calculated one from the Alexandria database"}, "values": {"magnetic_order": "antiferromagnetic", "kind_of_order_is_decided_in_this_method": false, "net_moment_μB_per_formula_unit": 0.0, "site_moments_μB": {"La1": [0.17, -0.17], "La2": [0.13, -0.13], "Sc": [0.07, -0.07]}, "list_of_orders": [{"order": "the ground state's order (spins opposed in all of the La1–La1 pairs at 12.34 Å)", "energy_meV_per_magnetic_atom": -3.3}, {"order": "spins opposed in half of the Sc–Sc pairs at 3.88 Å (0.1 μB on La and 0.2 μB on Sc)", "energy_meV_per_magnetic_atom": -2.2}, {"order": "parallel spins (0.1 μB on La)", "energy_meV_per_magnetic_atom": -1.6}, {"order": "weak moments (0.1 μB on La)", "energy_meV_per_magnetic_atom": 0}]}, "ground_state": {"method": "r²SCAN", "program": "dft", "energy_above_hull_meV_per_atom": 28}, "notes_on_the_results": {"notes": ["By their coarse meshes of k-points, the list's energies can be several meV off.", "The magnetic order is undecided, since the lowest states are too close to rank with confidence. One of them has a net moment of 0.5 μB per formula unit, and the values are for another. Spins are parallel out to 3.88 Å, and opposed in all of the La1–La2 pairs at 4.09 Å and in all of the La2–La2 pairs at 4.16 Å. Only some starts reach its moments, and DFT often gives such a metal moments that the real one lacks, so this one's may not be real.", "This is the lowest state found from 13 collinear starts. The list's distances and energies, per La, are from rougher runs with fewer k-points, on the structure relaxed from parallel spins. With the full k-points, and relaxed only where that promised a gain, this state lies 4.5 meV per La below the state that is the list's zero. Relaxing this order promised next to no gain, so its structure is the one to which the parallel start relaxed. The list leaves out the state without moments, which lies at +0.6."]}}